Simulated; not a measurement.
{"formula": "Y4Ta2Ge3C3", "space_group": "C2/c", "property": "relaxed structure and formation energy", "method": {"name": "r²SCAN", "program": "dft", "known_error": "On alloys and other crystals with few anions or none in our tests, it missed measured formation enthalpies by 0.05 eV per atom and volumes by 1.5% on average. Its competing phases and elements may have used any of our builds. Put on one zero, their energies agreed within 0.13 meV per atom in nine of ten, but about one magnetic run in fifty ended in another state."}, "notes": ["A learned potential took the relaxation's first steps, and DFT finished it. No distortion of lower symmetry was looked for, except any that an order of spins or orbitals brings, so the crystal may be unstable against one.", "The values with spin–orbit coupling rest on a further run, with no atom moved. All the others leave it out.", "The hull is built from a list of measured and predicted phases of these elements, in the same method. Most of those were relaxed by a learned potential and then loosely by DFT, which in a few left the potential's cell as it was.", "In our tests the cohesive energies of 22 transition metals missed by 0.4 eV per atom on average, and a compound carries its elements' errors in proportion.", "The states at the Fermi level are averaged over about 0.1 eV.", "A label such as Y1 counts that element's sites, in the structure's order.", "The formation energy is relative to hcp Y (ferromagnetic in r²SCAN, unlike the real metal; the moments lower that metal by about 40 meV per Y atom), bcc Ta, diamond Ge and graphite.", "Our list of phases has no other structure of this formula, so none was compared."], "structure": {"cell": {"a": 10.33, "b": 6.011, "c": 14.246, "beta": 104.75}, "sites": [["Y", "8f", 0.1189, 0.0734, 0.103], ["Y", "8f", 0.2087, 0.0898, 0.397], ["Ta", "8f", 0.0626, 0.4115, 0.9243], ["Ge", "4e", 0, 0.8363, 0.25], ["Ge", "8f", 0.1266, 0.46, 0.2471], ["C", "4c", 0.25, 0.25, 0], ["C", "8f", 0.0742, 0.2775, 0.5002]], "relaxed_in": "r²SCAN", "before_relaxation": {"source": "a calculated one from the Open Quantum Materials Database", "space_group": "C2/c", "cell": {"a": 10.329, "b": 6.017, "c": 14.335, "beta": 104.68}, "sites": [["Y", "8f", 0.119, 0.0737, 0.1025], ["Y", "8f", 0.2088, 0.0888, 0.3974], ["Ta", "8f", 0.0622, 0.412, 0.9243], ["Ge", "4e", 0, 0.8362, 0.25], ["Ge", "8f", 0.1286, 0.454, 0.2471], ["C", "4c", 0.25, 0.25, 0], ["C", "8f", 0.0749, 0.2762, 0.5005]]}}, "values": {"formation_energy_eV_per_atom": -0.726, "energy_above_hull_meV_per_atom": 97, "cohesive_energy_eV_per_atom": 6.3, "band_gap_eV": 0.0, "states_at_fermi_level_per_eV_per_atom": 0.32, "unenhanced_sommerfeld_coefficient_mJ_per_K2_per_mol_of_atoms": 0.75, "density_g_per_cm3": 7.54, "volume_Å3_per_atom": 17.82, "magnetic_order": "none", "formation_energy_with_spin_orbit_eV_per_atom": -0.725, "band_gap_with_spin_orbit_eV": 0.0, "states_at_fermi_level_with_spin_orbit_per_eV_per_atom": 0.32, "dimensions_of_bonding": 3, "is_polar": false, "nearest_neighbours_Å": {"Ta–C": 2.14, "Y–C": 2.47, "Ge–Ge": 2.62}, "neighbours": {"Y1 and Y2": "3 C at 2.47 to 2.54 Å, 3 Ge at 3.01 to 3.09 Å, 4 Ta at 3.19 to 3.59 Å and 5 Y at 3.39 to 3.58 Å", "Ta": "3 C (1 at 2.14, 1 at 2.15 and 1 at 2.19 Å), 3 Ge (1 at 2.82, 1 at 2.83 and 1 at 2.87 Å), 1 Ta at 2.98 Å and 8 Y at 3.19 to 3.59 Å", "Ge1 and Ge2": "2 Ge at 2.62 to 2.64 Å, 2 Ta at 2.82 to 2.87 Å and 4 Y at 3.01 to 3.09 Å", "C1": "2 Ta at 2.19 Å (180° apart) and 4 Y (2 at 2.47 and 2 at 2.49 Å) [CTa₂Y₄ octahedron, angles 86 to 94°]", "C2": "2 Ta at 2.14 and 2.15 Å (88° apart) and 4 Y (2 at 2.48, 1 at 2.53 and 1 at 2.54 Å) [CTa₂Y₄ octahedron, angles 85 to 101°]"}, "lowest_mixture_of_other_formulas": [{"formula": "YGe", "space_group": "Cmcm", "share_of_atoms": 0.5, "formation_energy_eV_per_atom": -0.977, "structure_is_from": "the Materials Project"}, {"formula": "YTa2C3", "space_group": "P-3m1", "share_of_atoms": 0.5, "formation_energy_eV_per_atom": -0.668, "structure_is_from": "our own calculations"}], "energy_above_that_mixture_meV_per_atom": 97}, "notes_on_the_results": {"notes": ["Through its 3 C, each Y shares edges with 2 Y and 1 Ta, and corners with 5 Y (Y–C–Y 85 to 180°) and 4 Ta. Through its 3 C, Ta shares edges with 2 Y and 1 Ta, and corners with 8 Y and 1 Ta (Ta–C–Ta 180°). That count leaves out Ge.", "No lower state came from starting with parallel spins."]}, "run_times": {"relaxation_and_ground_state": ["The learned potential PET-MAD, first guess at the structure, which DFT may not use (24 atoms): 15 s on 4 vCPUs (Intel Xeon).", "r²SCAN single point (24 atoms, 24 k-points, spin-polarised): 33 s on 4 vCPUs (Intel Xeon).", "r²SCAN single point, 4 runs (24 atoms): from 13 s (100 k-points, light settings) to 47 s (100 k-points, spin-polarised, light settings) on 16 vCPUs (Intel Xeon), summing to 1.8 min.", "r²SCAN relaxation (24 atoms, 100 k-points, 6 steps): 35 s on 16 vCPUs (Intel Xeon).", "r²SCAN single point with band energies (24 atoms, 120 k-points, bands at 164 k-points): 54 s on 16 vCPUs (Intel Xeon).", "r²SCAN single point with density of states (24 atoms, 50 k-points, 400-point k-mesh for the density of states): 30 s on 16 vCPUs (Intel Xeon).", "r²SCAN+SOC single point with density of states (24 atoms, 50 k-points, 400-point k-mesh for the density of states): 1.9 min on 16 vCPUs (Intel Xeon).", "Together these used 94 vCPU-minutes."]}}